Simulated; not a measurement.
{"formula": "Zr3Ti3CoAs2", "space_group": "P-62m", "property": "plasma frequency and Fermi velocity", "method": {"name": "r²SCAN", "program": "The DFT code and BoltzTraP2 26.3.1", "known_error": "In our tests on 28 metals, its plasma frequencies missed the measured ones by 13% in the median and were mostly too high, most of all in the magnets Fe and FeSn, at 1.7 and 2.6 times the measured."}, "notes": ["BoltzTraP2 interpolated the bands from 120 irreducible k-points. The sums over the Fermi surface are at 300 K, without spin–orbit coupling. The plasma frequency is Drude's, unscreened. All electrons are taken to have one mean free path λ, which isn't calculated. Correlations that make electrons heavier are left out.", "The remaining notes are on the crystal's structure and ground state.", "r²SCAN puts the magnetic metals Cr, Fe and Co too low in energy beside many of their compounds, so one that has been made can seem unstable, most of all where that element is among its competing phases."], "values": {"plasma_frequency_eV": 2.77, "rms_fermi_velocity_1e5_m_per_s": 2.25, "resistivity_times_mean_free_path_1e-16_ohm_m2": 15.4, "lowest_plasma_frequency_eV": 1.84, "highest_plasma_frequency_eV": 4.03, "resistivity_times_mean_free_path_along_best_axis_1e-16_ohm_m2": 7.42, "resistivity_times_mean_free_path_along_worst_axis_1e-16_ohm_m2": 33.2}, "structure": {"cell": {"a": 7.143, "c": 3.543}, "sites": [["Zr", "3f", 0.4095, 0, 0], ["Ti", "3g", 0.7624, 0, 0.5], ["Co", "1a", 0, 0, 0], ["As", "2d", "1/3", "2/3", 0.5]], "relaxed_in": "r²SCAN", "starting_structure": "a calculated one from the Open Quantum Materials Database"}, "ground_state": {"method": "r²SCAN", "program": "dft", "energy_above_hull_meV_per_atom": 16, "magnetic_order": "none"}, "notes_on_the_results": {"notes": ["The plasma frequency is 1.84 eV in the ab plane and 4.03 along c, with a root mean square of 2.77. On their own k-mesh, these sums have 1.01 states per eV and atom at the Fermi level.", "The resistivity times λ is 33.2 × 10⁻¹⁶ Ω m² in the ab plane and 7.42 along c, with a harmonic mean of 15.4."]}, "run_times": {"this_property": ["r²SCAN single point with band energies, 2 runs (9 atoms, 396 k-points): 26 s (bands at 56 k-points) and 33 s (bands at 120 k-points) on 4 vCPUs (AMD EPYC).", "r²SCAN single point with band energies (9 atoms, 396 k-points, bands at 320 k-points): 19 s on 16 vCPUs (AMD EPYC).", "BoltzTraP2, band interpolation and Boltzmann transport, 2 runs (9 atoms, 7 bands): 5 s (56 irreducible k-points) and 5 s (120 irreducible k-points) on 4 vCPUs (AMD EPYC).", "Together these used 9.7 vCPU-minutes."]}}